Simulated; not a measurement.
{"formula": "Ba4Ga4SnSe12", "space_group": "P-42_1c", "property": "relaxed structure and ground state", "method": {"name": "LAK", "program": "VASP 6.6.1", "in_general": "The crystal is relaxed with density functional theory in VASP, a plane-wave PAW code, using LAK, a meta-GGA functional, with spin. DFT starts from a learned potential's guess (PET-MAD or PET-OMat) where that lies near the starting structure, and from the starting structure too where the guess goes far. A few collinear magnetic orders are tried wherever a moment survives, and the relaxation keeps the starting symmetry unless such an order lowers it. All this is at 0 K, for perfectly ordered crystals, without zero-point energy, spin–orbit coupling, a Hubbard U or long-range dispersion forces. VASP gives the energies, forces and stresses, and our own optimiser moves the atoms and the cell, with the stress corrected for the finite cutoff."}, "values": {"volume_Å3_per_atom": 30.78, "density_g_per_cm3": 4.87, "formation_energy_eV_per_atom": -1.362, "band_gap_eV": 2.06, "least_direct_gap_eV": 2.06, "magnetic_order": "none"}, "structure": {"cell": {"a": 13.968, "c": 6.627}, "sites": [["Ba", "8e", 0.0214, 0.3064, 0.4565], ["Ga", "8e", 0.1427, 0.7556, 0.9542], ["Sn", "2a", 0, 0, 0], ["Se", "8e", 0.015, 0.6423, 0.958], ["Se", "8e", 0.0937, 0.8946, 0.7518], ["Se", "8e", 0.1954, 0.791, 0.297]], "relaxed_in": "LAK", "starting_structure": "a measured one from the Crystallography Open Database", "before_relaxation": {"space_group": "P-42_1c", "cell": {"a": 13.607, "c": 6.509}, "sites": [["Ba", "8e", 0.0213, 0.3015, 0.4539], ["Ga", "8e", 0.1412, 0.7594, 0.9468], ["Sn", "2a", 0, 0, 0], ["Se", "8e", 0.0125, 0.6402, 0.9571], ["Se", "8e", 0.0877, 0.899, 0.7508], ["Se", "8e", 0.1962, 0.793, 0.2931]]}}, "measured": ["Measured at 153 K: a = 13.607 Å and c = 6.509 Å (Yin et al., Dalton Transactions, 2014; COD 7033349). The relaxed volume is 7.3% larger. In the measured cell, the relaxed fractional coordinates put every atom within 0.11 Å of its measured place."], "notes_on_the_results": {"notes": ["Relaxed Ba₄Ga₄SnSe₁₂: space group P-42_1c, 42 atoms in the primitive cell, 30.78 Å³ per atom, 4.87 g/cm³", "Neighbours: Ba has 8 Se at 3.37 to 3.78 Å [1 more Se at 4.30 Å]. Ga has 4 Se at 2.38 to 2.47 Å [GaSe₄ tetrahedron, angles 102 to 116°]. Sn has 4 Se at 2.57 Å [SnSe₄ tetrahedron, angles 100 to 114°]. Se1 has 1 Ga at 2.38 Å and 4 Ba at 3.37 to 3.44 Å. Se2 has 1 Ga at 2.46 Å, 1 Sn at 2.57 Å (Ga–Se–Sn 104°) and 2 Ba at 3.48 and 3.78 Å. Se3 has 2 Ga at 2.44 and 2.47 Å (109° apart) and 2 Ba at 3.46 and 3.48 Å. The shortest Ba–Ga distance is 3.93 Å, Ga–Sn 3.96 Å and Ga–Ga 3.99 Å.", "Formation energy: −1.362 eV per atom, from bcc Ba (space group Im-3m), α-Ga (space group Cmce), grey Sn (space group Fd-3m) and trigonal Se (space group P3_121).", "Magnetism: no moments survive from a start with parallel spins.", "Band gap (LAK): 2.06 eV, direct, at Γ. The valence bands are as high at a point near k = (0.11, 0.11, 0.14), to within 0.01 eV. Here k is in the reciprocal axes of the conventional cell."]}, "run_times": {"this_calculation": ["The learned potential PET-MAD, first guess at the structure, which DFT may not use (42 atoms): 18 s on 4 vCPUs (AMD EPYC).", "VASP, LAK single point (42 atoms, 4 k-points, spin-polarised, light settings): 50 min on 4 vCPUs (Intel Xeon).", "VASP, LAK single point (42 atoms, 24 k-points): 36 min on 16 vCPUs (Intel Xeon).", "The learned potential PET-OMat, finite-difference Hessian to precondition DFT's relaxation (42 atoms): 11 s on 4 vCPUs (Intel Xeon).", "VASP, LAK relaxation (42 atoms, 4 k-points, 11 steps): 53 min on 16 vCPUs (AMD EPYC).", "VASP, LAK single point with band energies (42 atoms, 8 k-points, bands at 61 k-points): 2.3 h on 16 vCPUs (AMD EPYC).", "Together these used 63 vCPU-hours."]}}